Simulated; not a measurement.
{"formula": "YMnAl3", "space_group": "Pnma", "property": "plasma frequency and Fermi velocity", "method": {"name": "r²SCAN", "program": "The DFT code and BoltzTraP2 26.3.1", "known_error": "In our tests on 28 metals, its plasma frequencies missed the measured ones by 13% in the median and were mostly too high, most of all in the magnets Fe and FeSn, at 1.7 and 2.6 times the measured."}, "notes": ["BoltzTraP2 interpolated the bands from 1720 irreducible k-points. The sums over the Fermi surface are at 300 K, without spin–orbit coupling. The plasma frequency is Drude's, unscreened. All electrons are taken to have one mean free path λ, which isn't calculated. Correlations that make electrons heavier are left out.", "These are the figures of the magnetic order that is given, and can change much with that order.", "The remaining notes are on the crystal's structure and ground state.", "r²SCAN can give a metal moments that are too large, or that the real one lacks, and can choose the wrong order."], "values": {"plasma_frequency_eV": 3.0, "rms_fermi_velocity_1e5_m_per_s": 3.85, "resistivity_times_mean_free_path_1e-16_ohm_m2": 23.3, "lowest_plasma_frequency_eV": 1.97, "highest_plasma_frequency_eV": 3.86, "resistivity_times_mean_free_path_along_best_axis_1e-16_ohm_m2": 15.3, "resistivity_times_mean_free_path_along_worst_axis_1e-16_ohm_m2": 47.4, "spin_polarisation_of_current_percent": 45}, "structure": {"cell": {"a": 8.41, "b": 4.108, "c": 10.843}, "sites": [["Y", "4c", 0.1898, 0.25, 0.0126], ["Mn", "4c", 0.1177, 0.25, 0.365], ["Al", "4c", 0.058, 0.25, 0.5926], ["Al", "4c", 0.353, 0.25, 0.7227], ["Al", "4c", 0.3932, 0.25, 0.2823]], "relaxed_in": "r²SCAN", "starting_structure": "a calculated one from the Alexandria database"}, "ground_state": {"method": "r²SCAN", "program": "dft", "energy_above_hull_meV_per_atom": 114, "magnetic_order": "ferromagnetic"}, "notes_on_the_results": {"notes": ["The plasma frequency is 3.86 eV along b, 2.88 along a and 1.97 along c, with a root mean square of 3.00.", "The resistivity times λ is 15.3 × 10⁻¹⁶ Ω m² along b, 23.6 along a and 47.4 along c, with a harmonic mean of 23.3.", "The mean plasma frequency is 2.56 eV for the majority spin and 1.58 eV for the minority spin, which add in squares. In these sums the two spins have 0.21 and 0.23 states per eV and atom, with root-mean-square velocities of 4.72 and 2.81 × 10⁵ m/s. With one relaxation time, the current's spin polarisation is 45%, in favour of the majority spin."]}, "run_times": {"this_property": ["r²SCAN single point with band energies, 13 runs (20 atoms, 240 k-points, spin-polarised): from 16 s (bands at 46 k-points) to 90 s (bands at 320 k-points) on 16 vCPUs, summing to 11 min.", "BoltzTraP2, band interpolation and Boltzmann transport, 5 runs (20 atoms): from 4 s (21 bands, 46 irreducible k-points) to 22 s (22 bands, 1,720 irreducible k-points) on 4 vCPUs (AMD EPYC), summing to 43 s.", "Together these used 3.1 vCPU-hours."]}}